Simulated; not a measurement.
{"formula": "EuPd2P2", "space_group": "I4/mmm", "property": "magnetic ground state among collinear orders", "method": {"name": "r²SCAN", "program": "dft", "known_error": "On compounds whose moments are Eu's in our tests, it told rightly whether a magnet has a net moment or is an antiferromagnet in 40 of 65, gave a net moment to 25 of the 51 antiferromagnets, and gave moments to all 6 that have no magnetic order. Its competing phases and elements may have used one too. Put on one zero, their energies agreed within 0.13 meV per atom in nine of ten, but about one magnetic run in fifty ended in another state."}, "notes": ["The moments are spins alone, and a site's is that within a sphere whose radius is about 0.4 of its atom's shortest bond.", "r²SCAN puts Eu's filled 4f levels too high, which narrows the gap of a compound of divalent Eu or closes it, and its volume can be 5% too small.", "r²SCAN can choose the wrong magnetic order in a metal."], "caution": "Some of these results are doubtful; see the notes after them.", "structure": {"cell": {"a": 4.176, "c": 9.816}, "sites": [["Eu", "2a", 0, 0, 0], ["Pd", "4d", 0, 0.5, 0.25], ["P", "4e", 0, 0, 0.3876]], "relaxed_in": "r²SCAN", "starting_structure": "a calculated one from the Materials Project"}, "values": {"magnetic_order": "antiferromagnetic", "kind_of_order_is_decided_in_this_method": true, "net_moment_μB_per_formula_unit": 0.0, "site_moments_μB": {"Eu": [6.72, -6.72]}, "list_of_orders": [{"order": "the ground state's order (spins opposed in half of the Eu–Eu pairs at 4.18 Å and half at 5.73 Å)", "energy_meV_per_magnetic_atom": -13.2}, {"order": "spins opposed in none of the Eu–Eu pairs at 4.18 Å and all at 5.73 Å", "energy_meV_per_magnetic_atom": -12.1}, {"order": "spins opposed in all of the Eu–Eu pairs at 4.18 Å and half at 5.73 Å", "energy_meV_per_magnetic_atom": -6.5}, {"order": "parallel spins", "energy_meV_per_magnetic_atom": 0}]}, "measured": ["The measured magnetic order is antiferromagnetic, at 2 K, by magnetisation measurements, on a single crystal (Drachuck et al., arXiv:1601.03025, 2016).", "A real order can be non-collinear, or repeat over a longer distance than any of the few arrangements that are calculated."], "ground_state": {"method": "r²SCAN", "program": "dft", "energy_above_hull_meV_per_atom": 0}, "notes_on_the_results": {"notes": ["By their coarse meshes of k-points, the list's energies can be several meV off.", "Learned potentials relaxed some other structures of this formula and put them higher, and DFT didn't calculate them, so one may still be lower.", "Spins are opposed in half of the Eu–Eu pairs at 4.18 Å and in half at 5.73 Å. The spins form alternating (101) layers, 3.8 Å apart.", "This is the lowest state found from four collinear starts. The list's distances and energies, per Eu, are from rougher runs with fewer k-points, on the structure relaxed from parallel spins. With the full k-points, and relaxed only where that promised a gain, this state lies 13.4 meV per Eu below parallel spins. Relaxing this order promised next to no gain, so its structure is the one to which the parallel start relaxed."]}}